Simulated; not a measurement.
{"series": "A radical breaks one of a surface atom's bonds (the etchant: OH; the surface: Si(110), with one H on each top Si atom; the site: 1; the atom's end groups at first: (OH); the atom that the radical attacks: the reacting one; the kind of bond: one to the solid; the earlier steps' gas: H₂O)", "what_changes": "the number of earlier steps on that atom, and where an atom has unlike bonds the one that breaks", "about": "These values are gathered from the members' own records, and the series may have further members that aren't given here. A pair of members is compared in the methods that have both. The methods disagree on it if two put it in opposite orders, each by more than any stated margin, and it's otherwise too close to tell if one is within that margin. Signs are counted likewise. A percentage is null where the mean size is within the margin. Agreement between methods doesn't show that they're right.", "quantities": [{"quantity": "the reaction energy, in eV", "methods_and_checks": [{"for": ["0, (*Si)(*SiH)₂Si(OH), bond to *Si (a back bond)", "1, (*Si)(*SiH)Si(OH)₂, bond to *Si (a back bond)", "1, (*Si)(*SiH)Si(OH)₂, bond to *SiH (a chain bond)", "2, (*Si)Si(OH)₃, bond to *Si (a back bond)"], "about": "Plane-wave PAW DFT on slabs in the DFT code, with no zero-point terms. A learned potential proposed the structures, r²SCAN+rVV10 converged them, and any other method is a single point on those. For five abstractions of H from silanes and germane by H or Br atoms in the gas, whose measured activation energies are 0.03 to 0.22 eV, r²SCAN+rVV10 and HSE06-D3(BJ) gave no barrier, and CCSD(T) on r²SCAN+rVV10's paths was 67% too low, so all missed our mark. The highest step of one atom's removal didn't predict the measured activation energies of eight whole etches of Si and SiO₂, and missed our mark. Three of those, all by halogens or their atoms, had a stage for which no path to a stable product was found, and the other five were off by 0.8 eV on average (about 80%). RPBE has no dispersion term, so can put a state that dispersion binds, as it does a large adsorbed molecule, far too high. The methods' agreement is therefore also counted without it."}, {"for": ["0, (*Si)(*SiH)₂Si(OH), bond to *SiH (a chain bond)"], "about": "Plane-wave PAW DFT on slabs in the DFT code, with no zero-point terms. A learned potential proposed the structures, r²SCAN+rVV10 converged them, and any other method is a single point on those. For five abstractions of H from silanes and germane by H or Br atoms in the gas, whose measured activation energies are 0.03 to 0.22 eV, r²SCAN+rVV10 and HSE06-D3(BJ) gave no barrier, and CCSD(T) on r²SCAN+rVV10's paths was 67% too low, so all missed our mark. The highest step of one atom's removal didn't predict the measured activation energies of eight whole etches of Si and SiO₂, and missed our mark. Three of those, all by halogens or their atoms, had a stage for which no path to a stable product was found, and the other five were off by 0.8 eV on average (about 80%). RPBE has no dispersion term, so can put a state that dispersion binds, as it does a large adsorbed molecule, far too high. The methods' agreement is therefore also counted without it. A value “on a cluster” is a hybrid's on the slab, corrected to the named method on a cluster that is cut from it, and so isn't independent of that hybrid's."}], "members": [{"member": "0, (*Si)(*SiH)₂Si(OH), bond to *Si (a back bond)", "note": "Its own record lists a doubt. A search for the etchant's first reaction there has a record of its own.", "r²SCAN+rVV10": -2.52, "HSE06-D3(BJ)": -2.41, "rev-vdW-DF2": -2.6, "RPBE": -2.18}, {"member": "0, (*Si)(*SiH)₂Si(OH), bond to *SiH (a chain bond)", "note": "Its own record lists a doubt.", "r²SCAN+rVV10": -2.11, "CCSD(T) on a cluster": -1.9, "HSE06-D3(BJ)": -1.94, "rev-vdW-DF2": -2.18, "RPBE": -1.52, "ωB97M-V on a cluster": -2.0}, {"member": "1, (*Si)(*SiH)Si(OH)₂, bond to *Si (a back bond)", "note": "Its own record lists a doubt. Earlier steps pressed their atoms into a tight place, and the value includes the relief of any strain there.", "r²SCAN+rVV10": -3.53, "HSE06-D3(BJ)": -3.37, "rev-vdW-DF2": -3.57, "RPBE": -3.45}, {"member": "1, (*Si)(*SiH)Si(OH)₂, bond to *SiH (a chain bond)", "note": "Its own record lists a doubt. Earlier steps pressed their atoms into a tight place, and the value includes the relief of any strain there. Its path ends as Si49–O89–Si58, with the radical bridging the two atoms whose bond has parted.", "r²SCAN+rVV10": -2.53, "HSE06-D3(BJ)": -2.35, "rev-vdW-DF2": -2.61, "RPBE": -1.83}, {"member": "2, (*Si)Si(OH)₃, bond to *Si (a back bond)", "note": "Its own record lists a doubt. Earlier steps left its group in a pit, and the value includes the relief of any strain there.", "r²SCAN+rVV10": -4.38, "HSE06-D3(BJ)": -4.18, "rev-vdW-DF2": -4.46, "RPBE": -5.37}], "agreement": {"margin": 0.03, "all methods but RPBE and CCSD(T) on a cluster and ωB97M-V on a cluster": {"on_each_member's_sign": {"agree": 5, "disagree": 0}, "on_each_pair's_order": {"agree": 9, "disagree": 0, "too_close_to_tell": 1}}, "all methods": {"on_each_member's_sign": {"agree": 5, "disagree": 0}, "on_each_pair's_order": {"agree": 9, "disagree": 0, "too_close_to_tell": 1}}, "HSE06-D3(BJ) against r²SCAN+rVV10": {"on_each_member's_sign": {"agree": 5, "disagree": 0}, "on_each_pair's_order": {"agree": 9, "disagree": 0, "too_close_to_tell": 1}, "mean_difference": 0.164, "mean_absolute_difference_as_percent_of_the_mean_size": 5.4, "mean_absolute_difference_in_changes_between_members_as_percent_of_their_mean_size": 3.6}, "rev-vdW-DF2 against r²SCAN+rVV10": {"on_each_member's_sign": {"agree": 5, "disagree": 0}, "on_each_pair's_order": {"agree": 9, "disagree": 0, "too_close_to_tell": 1}, "mean_difference": -0.07, "mean_absolute_difference_as_percent_of_the_mean_size": 2.3, "mean_absolute_difference_in_changes_between_members_as_percent_of_their_mean_size": 1.6}, "RPBE against r²SCAN+rVV10": {"on_each_member's_sign": {"agree": 5, "disagree": 0}, "on_each_pair's_order": {"agree": 9, "disagree": 0, "too_close_to_tell": 1}, "mean_difference": 0.144, "mean_absolute_difference_as_percent_of_the_mean_size": 17.9, "mean_absolute_difference_in_changes_between_members_as_percent_of_their_mean_size": 70.1}}}]}